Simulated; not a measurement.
{"series": "CH₃ on the dangling bonds in a stack of Si₄O₅N₂ on Si(001)", "what_changes": "the site", "about": "These values are gathered from the members' own records, and the series may have further members that aren't given here. A pair of members is compared in the methods that have both. The methods disagree on it if two put it in opposite orders, each by more than any stated margin, and it's otherwise too close to tell if one is within that margin. Signs are counted likewise. A percentage is null where the mean size is within the margin. Agreement between methods doesn't show that they're right.", "quantities": [{"quantity": "the binding energy against the free atoms or radicals, in eV, with the Fermi level at mid-gap in Si", "methods_and_checks": ["Plane-wave PAW DFT, with waves that fade out about a cutoff of 510 eV and end at 561, the one k-point (¼, ¼, ¼) and 0.01 eV of Gaussian smearing. The meta-GGA r²SCAN and the screened hybrid HSE06 each relaxed all the atoms, at a fixed lattice. The learned potential PET-MAD proposed the forms. Each defect is in its lowest held charge, and a group such as OH is whole unless a note says otherwise. A layer's band edges are calculated apart, in the same functional on a k-mesh, and lined up by the potential at its inner atoms. They are the bulk material's, and lack a thin layer's confinement, though a monolayer's are those of the lone sheet. A crystal's have r²SCAN's shift from spin–orbit coupling, which nothing else has, and a glass's lie in the tails of its bands. Against 10 measured activation energies of H₂'s reaction with dangling bonds and of the H's loss, with zero-point terms, HSE06 was 0.35 eV off on average (16% of their size). That missed our marks, but beat predicting no change between like cases. The others' mean misses were: HISS 0.36 eV (17%), r²SCAN 0.39 eV (18%). At the Si and Ge of a channel, its barriers counted from H₂ in the gas were on average 0.33 eV too low (21%), and its energies to free an H atom 0.48 eV too high (18%). Some of the measured barriers count from H₂ dissolved in the oxide, which could move that first error by 0.1 eV (6%) either way. Those are all in Si, SiGe, SiC or SiO₂, and no other material's, passivant's or step's energy was checked. r²SCAN's anharmonic X–H stretches were on average 2.6% from 12 measured ones, some of them on free surfaces. That failed our check, as it did no better between like cases than predicting no change. Against 10 measured levels of dangling bonds at Si and SiC under SiO₂, HSE06 was 0.58 eV off on average (28% of the gap). That failed our check, as it did no better between like cases than predicting no change. On Si its +1/0 levels were on average 0.31 eV too low (28%), and its 0/−1 levels 0.13 eV too high (12%). On SiC those of a C adatom over a second-layer C, which may not be the measured centre, were 2.01 eV too high (62%). Against 46 measured levels of main-group defects in bulk crystals, placed in the middle of such stacks' channels, HSE06 gave a value for 43, and was 0.13 eV off on average (7% of the gap). That missed our marks, but beat predicting no change between like cases. Against 24 measured levels of transition metals placed likewise, HSE06 was 0.18 eV off on average (13% of the gap). That passed our check. Against 9 measured levels in insulators, which are less surely assigned, HSE06 gave a value for 7, and was 0.54 eV off on average (8% of the insulator's calculated gap), mostly too low. That missed our marks, but beat predicting no change between like cases. Against 36 measured valence offsets at insulators, HSE06 was 0.73 eV off on average (36% of their size), mostly too low. That missed our marks, but beat predicting no change between like cases. HSE06's isotropic hyperfine couplings were a median of 22% from 9 measured ones. That missed our marks, but beat predicting no change between like cases."], "members": [{"member": "a dangling bond on N, backed by two Si, at H144, 4.5 Å into the amorphous Si₄O₅N₂ from interface 2, Si(001) under Si₄O₅N₂", "note": "At mid-gap HSE06 has the charge −1 when bare, and 0 with the passivant. The stack was built round an H atom at this site, so a larger passivant may have less room than one that was there as the insulator grew.", "HSE06": 2.72, "HISS": 2.89, "r²SCAN": 2.5}, {"member": "a dangling bond on Si, backed by three Si (a model of the Pb1 centre), at H122, 1.1 Å into the Si from interface 2, Si(001) under Si₄O₅N₂", "note": "The stack was built round an H atom at this site, so a larger passivant may have less room than one that was there as the insulator grew.", "HSE06": 1.64, "HISS": 1.7, "r²SCAN": 1.63}, {"member": "a dangling bond on Si, backed by two N and one O, at H150, 1.9 Å into the amorphous Si₄O₅N₂ from interface 1, Si(001) under Si₄O₅N₂", "note": "At mid-gap HSE06 has the charge +1 when bare, and 0 with the passivant. The stack was built round an H atom at this site, so a larger passivant may have less room than one that was there as the insulator grew.", "HSE06": 3.06, "HISS": 3.09, "r²SCAN": 3.29}], "agreement": {"margin": 0.05, "all methods": {"on_each_member's_sign": {"agree": 3, "disagree": 0}, "on_each_pair's_order": {"agree": 3, "disagree": 0}}, "HISS against HSE06": {"on_each_member's_sign": {"agree": 3, "disagree": 0}, "on_each_pair's_order": {"agree": 3, "disagree": 0}, "mean_difference": 0.0867, "mean_absolute_difference_as_percent_of_the_mean_size": 3.5, "mean_absolute_difference_in_changes_between_members_as_percent_of_their_mean_size": 9.9}, "r²SCAN against HSE06": {"on_each_member's_sign": {"agree": 3, "disagree": 0}, "on_each_pair's_order": {"agree": 3, "disagree": 0}, "mean_difference": 0.0, "mean_absolute_difference_as_percent_of_the_mean_size": 6.2, "mean_absolute_difference_in_changes_between_members_as_percent_of_their_mean_size": 31.7}}}, {"quantity": "the energy that passivation takes up, in eV, with atoms exchanged with their elements and the Fermi level at mid-gap in Si", "methods_and_checks": ["Plane-wave PAW DFT, with waves that fade out about a cutoff of 510 eV and end at 561, the one k-point (¼, ¼, ¼) and 0.01 eV of Gaussian smearing. The meta-GGA r²SCAN and the screened hybrid HSE06 each relaxed all the atoms, at a fixed lattice. The learned potential PET-MAD proposed the forms. Each defect is in its lowest held charge, and a group such as OH is whole unless a note says otherwise. A layer's band edges are calculated apart, in the same functional on a k-mesh, and lined up by the potential at its inner atoms. They are the bulk material's, and lack a thin layer's confinement, though a monolayer's are those of the lone sheet. A crystal's have r²SCAN's shift from spin–orbit coupling, which nothing else has, and a glass's lie in the tails of its bands. Against 10 measured activation energies of H₂'s reaction with dangling bonds and of the H's loss, with zero-point terms, HSE06 was 0.35 eV off on average (16% of their size). That missed our marks, but beat predicting no change between like cases. The others' mean misses were: HISS 0.36 eV (17%), r²SCAN 0.39 eV (18%). At the Si and Ge of a channel, its barriers counted from H₂ in the gas were on average 0.33 eV too low (21%), and its energies to free an H atom 0.48 eV too high (18%). Some of the measured barriers count from H₂ dissolved in the oxide, which could move that first error by 0.1 eV (6%) either way. Those are all in Si, SiGe, SiC or SiO₂, and no other material's, passivant's or step's energy was checked. r²SCAN's anharmonic X–H stretches were on average 2.6% from 12 measured ones, some of them on free surfaces. That failed our check, as it did no better between like cases than predicting no change. Against 10 measured levels of dangling bonds at Si and SiC under SiO₂, HSE06 was 0.58 eV off on average (28% of the gap). That failed our check, as it did no better between like cases than predicting no change. On Si its +1/0 levels were on average 0.31 eV too low (28%), and its 0/−1 levels 0.13 eV too high (12%). On SiC those of a C adatom over a second-layer C, which may not be the measured centre, were 2.01 eV too high (62%). Against 46 measured levels of main-group defects in bulk crystals, placed in the middle of such stacks' channels, HSE06 gave a value for 43, and was 0.13 eV off on average (7% of the gap). That missed our marks, but beat predicting no change between like cases. Against 24 measured levels of transition metals placed likewise, HSE06 was 0.18 eV off on average (13% of the gap). That passed our check. Against 9 measured levels in insulators, which are less surely assigned, HSE06 gave a value for 7, and was 0.54 eV off on average (8% of the insulator's calculated gap), mostly too low. That missed our marks, but beat predicting no change between like cases. Against 36 measured valence offsets at insulators, HSE06 was 0.73 eV off on average (36% of their size), mostly too low. That missed our marks, but beat predicting no change between like cases. HSE06's isotropic hyperfine couplings were a median of 22% from 9 measured ones. That missed our marks, but beat predicting no change between like cases."], "members": [{"member": "a dangling bond on N, backed by two Si, at H144, 4.5 Å into the amorphous Si₄O₅N₂ from interface 2, Si(001) under Si₄O₅N₂", "note": "At mid-gap HSE06 has the charge −1 when bare, and 0 with the passivant. The stack was built round an H atom at this site, so a larger passivant may have less room than one that was there as the insulator grew.", "HSE06": -1.61, "HISS": -1.9, "r²SCAN": -1.4}, {"member": "a dangling bond on Si, backed by three Si (a model of the Pb1 centre), at H122, 1.1 Å into the Si from interface 2, Si(001) under Si₄O₅N₂", "note": "The stack was built round an H atom at this site, so a larger passivant may have less room than one that was there as the insulator grew.", "HSE06": -0.53, "HISS": -0.71, "r²SCAN": -0.52}, {"member": "a dangling bond on Si, backed by two N and one O, at H150, 1.9 Å into the amorphous Si₄O₅N₂ from interface 1, Si(001) under Si₄O₅N₂", "note": "At mid-gap HSE06 has the charge +1 when bare, and 0 with the passivant. The stack was built round an H atom at this site, so a larger passivant may have less room than one that was there as the insulator grew.", "HSE06": -1.95, "HISS": -2.09, "r²SCAN": -2.19}], "agreement": {"margin": 0.05, "all methods": {"on_each_member's_sign": {"agree": 3, "disagree": 0}, "on_each_pair's_order": {"agree": 3, "disagree": 0}}, "HISS against HSE06": {"on_each_member's_sign": {"agree": 3, "disagree": 0}, "on_each_pair's_order": {"agree": 3, "disagree": 0}, "mean_difference": -0.203, "mean_absolute_difference_as_percent_of_the_mean_size": 14.9, "mean_absolute_difference_in_changes_between_members_as_percent_of_their_mean_size": 10.6}, "r²SCAN against HSE06": {"on_each_member's_sign": {"agree": 3, "disagree": 0}, "on_each_pair's_order": {"agree": 3, "disagree": 0}, "mean_difference": -0.00667, "mean_absolute_difference_as_percent_of_the_mean_size": 11.2, "mean_absolute_difference_in_changes_between_members_as_percent_of_their_mean_size": 31.7}}}]}